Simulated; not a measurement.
{"formula": "PdRhTeO6", "space_group": "P-31c", "property": "relaxed structure and formation energy", "method": {"name": "r²SCAN", "program": "dft", "known_error": "On oxides and halides in our tests, it missed measured formation enthalpies by 0.07 eV per atom and volumes by 1% on average. Its competing phases and elements may have used any of our builds. Put on one zero, their energies agreed within 0.13 meV per atom in nine of ten, but about one magnetic run in fifty ended in another state."}, "notes": ["A learned potential took the relaxation's first steps, and DFT finished it. No distortion of lower symmetry was looked for, except any that an order of spins or orbitals brings, so the crystal may be unstable against one.", "The values with spin–orbit coupling rest on a further run, with no atom moved and the spins started along c. All the others leave it out.", "The hull is built from a list of measured and predicted phases of these elements, in the same method. Most of those were relaxed by a learned potential and then loosely by DFT, which in a few left the potential's cell as it was.", "In our tests the cohesive energies of 22 transition metals missed by 0.4 eV per atom on average, and a compound carries its elements' errors in proportion.", "The formation energy is relative to fcc Pd (ferromagnetic in r²SCAN, unlike the real metal; the moments lower that metal by about 10 meV per Pd atom), fcc Rh, trigonal Te and O₂ molecules.", "Our list of phases has no other structure of this formula, so none was compared.", "Without a U, r²SCAN can turn an insulating oxide or halide with moments into a metal.", "r²SCAN can give a metal moments that are too large, or that the real one lacks, and can choose the wrong order."], "caution": "Some of these results are doubtful; see the notes after them.", "values": {"formation_energy_eV_per_atom": -0.81, "energy_above_hull_meV_per_atom": 53, "cohesive_energy_eV_per_atom": 4.02, "band_gap_eV": 0.0, "states_at_fermi_level_per_eV_per_atom": 0.14, "unenhanced_sommerfeld_coefficient_mJ_per_K2_per_mol_of_atoms": 0.33, "density_g_per_cm3": 7.06, "volume_Å3_per_atom": 11.32, "magnetic_order": "antiferromagnetic", "kind_of_order_is_decided_in_this_method": true, "net_moment_μB_per_formula_unit": 0.0, "formation_energy_with_spin_orbit_eV_per_atom": -0.805, "band_gap_with_spin_orbit_eV": 0.0, "states_at_fermi_level_with_spin_orbit_per_eV_per_atom": 0.15, "dimensions_of_bonding": 3, "is_polar": false, "nearest_neighbours_Å": {"Te–O": 1.95, "Rh–O": 2.0, "Pd–O": 2.16}, "neighbours": {"Pd": "6 O at 2.16 Å [PdO₆ octahedron, angles 86 to 94°]", "Rh": "6 O at 2.00 Å [RhO₆ octahedron, angles 82 to 94°]", "Te": "6 O at 1.95 Å [TeO₆ octahedron, angles 84 to 93°]", "O": "1 Te at 1.95 Å, 1 Rh at 2.00 Å and 1 Pd at 2.16 Å"}, "shortest_distances_of_other_pairs_Å": {"Pd–Rh": 3.71}, "lowest_mixture_of_other_formulas": [{"formula": "TeO3", "space_group": "R-3c", "share_of_atoms": 0.444, "formation_energy_eV_per_atom": -0.932, "structure_is_from": "the Materials Project"}, {"formula": "RhO2", "space_group": "P4_2/mnm", "share_of_atoms": 0.333, "formation_energy_eV_per_atom": -0.956, "structure_is_from": "the Materials Project"}, {"formula": "PdO", "space_group": "P4_2/mmc", "share_of_atoms": 0.222, "formation_energy_eV_per_atom": -0.586, "structure_is_from": "the Materials Project"}], "energy_above_that_mixture_meV_per_atom": 53}, "structure": {"cell": {"a": 5.134, "c": 8.926}, "sites": [["Pd", "2b", 0, 0, 0], ["Rh", "2c", "1/3", "2/3", 0.25], ["Te", "2d", "2/3", "1/3", 0.25], ["O", "12i", 0.0071, 0.3586, 0.6299]], "relaxed_in": "r²SCAN", "before_relaxation": {"source": "a calculated one from the Alexandria database", "space_group": "P-31c", "cell": {"a": 5.202, "c": 9.047}, "sites": [["Pd", "2b", 0, 0, 0], ["Rh", "2c", "1/3", "2/3", 0.25], ["Te", "2d", "2/3", "1/3", 0.25], ["O", "12i", 0.0039, 0.3563, 0.6291]]}}, "notes_on_the_results": {"notes": ["The states at the Fermi level are averaged over about 0.1 eV. Its bands overlap so little that this average may be what gives it most of them, so they and the Sommerfeld coefficient are only rough.", "Through its 6 O, Pd shares corners with 6 Rh and 6 Te. Through its 6 O, Rh shares edges with 3 Te, and corners with 6 Pd. Through its 6 O, Te shares edges with 3 Rh, and corners with 6 Pd.", "In its magnetic order, a distortion strains the crystal by up to 2.8% and shifts atoms by up to 0.05 Å, which is averaged out in the structure that is given. Before that averaging, Pd has 6 O (2 at 2.09, 2 at 2.13 and 2 at 2.26 Å).", "It has no gap, as the valence and conduction bands overlap, by at least 0.09 eV.", "With spin–orbit coupling it has no gap, as the valence and conduction bands overlap by at least 0.08 eV. Without it there is none, as they overlap by at least 0.09 eV. The two overlaps come from different k-points, so a change in them needn't all be the coupling's."]}, "run_times": {"relaxation_and_ground_state": ["The learned potential PET-MAD, first guess at the structure, which DFT may not use (18 atoms): 13 s on 4 vCPUs (Intel Xeon).", "r²SCAN single point, 3 runs (18 atoms): from 10 s (196 k-points, light settings) to 14 s (144 k-points, spin-polarised, light settings) on 4 vCPUs (AMD EPYC), summing to 35 s.", "r²SCAN single point, 16 runs (spin-polarised): from 6 s (18 atoms, 196 k-points, light settings) to 71 s (36 atoms, 300 k-points) on 16 vCPUs, summing to 5.1 min.", "r²SCAN relaxation, 2 runs (spin-polarised): 27 s (18 atoms, 320 k-points, 6 steps) and 2.1 min (36 atoms, 90 k-points, 12 steps) on 16 vCPUs (AMD EPYC).", "r²SCAN single point with band energies, 3 runs (36 atoms, 300 k-points, spin-polarised): from 91 s (bands at 15 k-points) to 3.0 min (bands at 201 k-points) on 16 vCPUs, summing to 6.5 min.", "r²SCAN single point with density of states (36 atoms, 54 k-points, 432-point k-mesh for the density of states, spin-polarised): 52 s on 16 vCPUs (AMD EPYC).", "r²SCAN+SOC single point with density of states (36 atoms, 54 k-points, 432-point k-mesh for the density of states): 23 min on 16 vCPUs (AMD EPYC).", "r²SCAN+SOC single point with band energies (36 atoms, 54 k-points, bands at 16 k-points): 83 s on 16 vCPUs (AMD EPYC).", "Together these used 11 vCPU-hours."]}}